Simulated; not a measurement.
{"formula": "ZrRu3B", "space_group": "Pm-3m", "property": "relaxed structure and formation energy", "method": {"name": "r²SCAN", "program": "dft", "known_error": "On alloys and other crystals with few anions or none in our tests, it missed measured formation enthalpies by 0.05 eV per atom and volumes by 1.5% on average. Its competing phases and elements may have used one too. Put on one zero, their energies agreed within 0.13 meV per atom in nine of ten, but about one magnetic run in fifty ended in another state."}, "notes": ["A learned potential took the relaxation's first steps, and DFT finished it. No distortion of lower symmetry was looked for, except any that an order of spins or orbitals brings, so the crystal may be unstable against one.", "The hull is built from a list of measured and predicted phases of these elements, in the same method. Most of those were relaxed by a learned potential and then loosely by DFT, which in a few left the potential's cell as it was.", "In our tests the cohesive energies of 22 transition metals missed by 0.4 eV per atom on average, and a compound carries its elements' errors in proportion.", "The states at the Fermi level are averaged over about 0.1 eV.", "Our list of phases has no other structure of this formula, so none was compared."], "structure": {"cell": {"a": 4.103}, "sites": [["Zr", "1a", 0, 0, 0], ["Ru", "3c", 0, 0.5, 0.5], ["B", "1b", 0.5, 0.5, 0.5]], "relaxed_in": "r²SCAN", "before_relaxation": {"source": "a calculated one, made by putting other elements into a structure from the Materials Project or the Crystallography Open Database and relaxing it with the learned potential PET-OMat", "space_group": "Pm-3m", "cell": {"a": 4.122}, "sites": [["Zr", "1a", 0, 0, 0], ["Ru", "3c", 0, 0.5, 0.5], ["B", "1b", 0.5, 0.5, 0.5]]}}, "values": {"formation_energy_eV_per_atom": -0.498, "energy_above_hull_meV_per_atom": 8, "cohesive_energy_eV_per_atom": 6.65, "band_gap_eV": 0.0, "states_at_fermi_level_per_eV_per_atom": 0.42, "unenhanced_sommerfeld_coefficient_mJ_per_K2_per_mol_of_atoms": 1.0, "density_g_per_cm3": 9.74, "volume_Å3_per_atom": 13.82, "magnetic_order": "none", "dimensions_of_bonding": 3, "is_polar": false, "nearest_neighbours_Å": {"Ru–B": 2.05, "Zr–Ru": 2.9}, "neighbours": {"Zr": "12 Ru at 2.90 Å [cuboctahedron]", "Ru": "2 B at 2.05 Å (180° apart), 4 Zr at 2.90 Å and 8 Ru at 2.90 Å", "B": "6 Ru at 2.05 Å [BRu₆ octahedron]"}, "lowest_mixture_of_other_formulas": [{"formula": "Zr3Ru5B2", "space_group": "P4/mbm", "share_of_atoms": 0.5, "formation_energy_eV_per_atom": -0.678, "structure_is_from": "Alexandria"}, {"formula": "Zr2Ru5B4", "space_group": "Pbam", "share_of_atoms": 0.275, "formation_energy_eV_per_atom": -0.605, "structure_is_by_analogy": true}, {"formula": "Ru", "share_of_atoms": 0.225}], "energy_above_that_mixture_meV_per_atom": 8}, "notes_on_the_results": {"notes": ["The formation energy is relative to ω-Zr (lower in r²SCAN than its usual form), hcp Ru and α-rhombohedral B.", "The relaxed crystal is itself among the listed phases, one from Alexandria.", "No lower state came from starting with parallel spins."]}, "run_times": {"relaxation_and_ground_state": ["The learned potential PET-MAD, first guess at the structure, which DFT may not use (5 atoms): 12 s on 4 vCPUs (AMD EPYC).", "r²SCAN single point, 5 runs (5 atoms): from 5 s (128 k-points, spin-polarised) to 8 s (500 k-points, spin-polarised, light settings) on 4 vCPUs (AMD EPYC), summing to 35 s.", "r²SCAN relaxation (5 atoms, 9×9×9 k-mesh, 5 steps): 9 s on 4 vCPUs (AMD EPYC).", "r²SCAN single point with band energies (5 atoms, 686 k-points, bands at 140 k-points): 10 s on 4 vCPUs (AMD EPYC).", "Together these used 4.4 vCPU-minutes."]}}